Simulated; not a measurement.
{"formula": "Ag2In2SiS6", "space_group": "Cc", "property": "relaxed structure and formation energy", "method": {"name": "r²SCAN", "program": "dft", "known_error": "On compounds other than oxides and halides in our tests, it missed measured formation enthalpies by 0.06 eV per atom and volumes by 1.6% on average. Its competing phases and elements may have used one too. Put on one zero, their energies agreed within 0.13 meV per atom in nine of ten, but about one magnetic run in fifty ended in another state."}, "notes": ["A learned potential took the relaxation's first steps, and DFT finished it. No distortion of lower symmetry was looked for, except any that an order of spins or orbitals brings, so the crystal may be unstable against one.", "The hull is built from a list of measured and predicted phases of these elements, in the same method. Most of those were relaxed by a learned potential and then loosely by DFT, which in a few left the potential's cell as it was.", "In our tests the cohesive energies of 22 transition metals missed by 0.4 eV per atom on average, and a compound carries its elements' errors in proportion.", "A label such as Ag1 counts that element's sites, in the structure's order.", "Our list of phases has no other structure of this formula, so none was compared.", "r²SCAN puts Cu's and Ag's filled d levels too high, so such a compound's gap is typically 0.6 to 1.1 eV too narrow, and can close."], "values": {"formation_energy_eV_per_atom": -0.64, "energy_above_hull_meV_per_atom": 0, "cohesive_energy_eV_per_atom": 3.63, "band_gap_eV": 1.45, "gap_is_direct": true, "least_direct_gap_eV": 1.45, "density_g_per_cm3": 4.34, "volume_Å3_per_atom": 23.14, "magnetic_order": "none", "dimensions_of_bonding": 3, "is_polar": true, "nearest_neighbours_Å": {"Si–S": 2.12, "In–S": 2.48, "Ag–S": 2.54}, "neighbours": {"Ag1 and Ag2": "4 S at 2.54 to 2.75 Å [AgS₄, with angles of 86 to 126°]", "In1 and In2": "4 S at 2.48 to 2.53 Å [InS₄ tetrahedron, angles 95 to 117°]", "Si": "4 S (3 at 2.12 and 1 at 2.14 Å) [SiS₄ tetrahedron, angles 106 to 116°]", "S1 and S5": "2 In at 2.49 to 2.50 Å and 2 Ag at 2.54 to 2.59 Å", "S2, S3, S4 and S6": "1 Si at 2.12 to 2.14 Å, 1 In at 2.48 to 2.53 Å and 1 Ag at 2.59 to 2.75 Å"}, "shortest_distances_of_other_pairs_Å": {"In–Si": 3.57, "Ag–Si": 3.63, "Ag–Ag": 3.72, "In–In": 3.78, "Ag–In": 3.86}, "lowest_mixture_of_other_formulas": [{"formula": "AgInSiS4", "space_group": "I-4", "share_of_atoms": 0.636, "formation_energy_eV_per_atom": -0.663, "structure_is_from": "Alexandria"}, {"formula": "AgInS2", "space_group": "I-42d", "share_of_atoms": 0.364, "formation_energy_eV_per_atom": -0.576, "structure_is_from": "the Materials Project"}], "energy_above_that_mixture_meV_per_atom": -8}, "measured": ["Measured: band gap 2.0 eV (monoclinic).", "Measured: band gap 2.41 eV (monoclinic).", "Measured: density 4.443 g/cm³ (monoclinic, calculated from X-ray cell).", "Measured: density 4.443 g/cm³ (monoclinic, X-ray density).", "Measured: optical gap 2.0 eV (single crystal, 300 K, at fixed absorption level 300 cm-1, optical transmission).", "Measured: optical gap 2.0 eV (single crystal, 300 K)."], "structure": {"cell": {"a": 12.247, "b": 7.209, "c": 12.225, "beta": 109.39}, "sites": [["Ag", "4a", 0, 0.0871, 0], ["Ag", "4a", 0.1998, 0.2908, 0.6515], ["In", "4a", 0.019, 0.4055, 0.3023], ["In", "4a", 0.3388, 0.0616, 0.0001], ["Si", "4a", 0.2722, 0.2327, 0.2445], ["S", "4a", 0.0087, 0.2633, 0.4838], ["S", "4a", 0.2021, 0.2564, 0.0613], ["S", "4a", 0.2011, 0.003, 0.7994], ["S", "4a", 0.2231, 0.474, 0.3183], ["S", "4a", 0.393, 0.2293, 0.6156], ["S", "4a", 0.4551, 0.2401, 0.2957]], "relaxed_in": "r²SCAN", "before_relaxation": {"source": "a calculated one from the Materials Project", "space_group": "Cc", "cell": {"a": 12.34, "b": 7.302, "c": 12.32, "beta": 109.41}, "sites": [["Ag", "4a", 0, 0.0904, 0], ["Ag", "4a", 0.2043, 0.2888, 0.6581], ["In", "4a", 0.0237, 0.4056, 0.3062], ["In", "4a", 0.3427, 0.0648, 0.0039], ["Si", "4a", 0.276, 0.2311, 0.2471], ["S", "4a", 0.0134, 0.2605, 0.4877], ["S", "4a", 0.2037, 0.2548, 0.0643], ["S", "4a", 0.2054, 0.0021, 0.8029], ["S", "4a", 0.2282, 0.4722, 0.3211], ["S", "4a", 0.3961, 0.226, 0.6186], ["S", "4a", 0.4587, 0.2394, 0.2967]]}}, "notes_on_the_results": {"notes": ["Through its 4 S, each Ag shares corners with 2 Ag (Ag–S–Ag 94 to 132°), 6 In and 2 Si. Through its 4 S, each In shares corners with 6 Ag, 2 In (In–S–In 99°) and 2 Si. Through its 4 S, Si shares corners with 4 Ag and 4 In.", "The formation energy is relative to fcc Ag, tetragonal In, diamond Si and orthorhombic S₈.", "The relaxed crystal is itself among the listed phases, one from the Materials Project, and the Materials Project or the COD lists a sample in its space group.", "No moments survive from a start with parallel spins.", "The band gap is direct, at Γ."]}, "run_times": {"relaxation_and_ground_state": ["The learned potential PET-MAD, first guess at the structure, which DFT may not use (22 atoms): 15 s on 4 vCPUs (AMD EPYC).", "r²SCAN single point, 2 runs (22 atoms): 10 s (24 k-points, spin-polarised) and 18 s (75 k-points) on 16 vCPUs (AMD EPYC).", "r²SCAN relaxation (22 atoms, 24 k-points, 5 steps): 13 s on 16 vCPUs (AMD EPYC).", "r²SCAN single point with band energies (22 atoms, 24 k-points, bands at 54 k-points): 15 s on 16 vCPUs (AMD EPYC).", "r²SCAN single point with band energies (22 atoms, 24 k-points, bands at 5 k-points): 31 s on 4 vCPUs (AMD EPYC).", "Together these used 18 vCPU-minutes."]}}